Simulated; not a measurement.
{"formula": "LaCu2Ge2", "space_group": "P4/nmm", "property": "relaxed structure and formation energy", "method": {"name": "r²SCAN", "program": "dft", "known_error": "On alloys and other crystals with few anions or none in our tests, it missed measured formation enthalpies by 0.05 eV per atom and volumes by 1.5% on average. Its competing phases and elements may have used any of our builds. Put on one zero, their energies agreed within 0.13 meV per atom in nine of ten, but about one magnetic run in fifty ended in another state."}, "notes": ["A learned potential took the relaxation's first steps, and DFT finished it. No distortion of lower symmetry was looked for, except any that an order of spins or orbitals brings, so the crystal may be unstable against one.", "The hull is built from a list of measured and predicted phases of these elements, in the same method. Most of those were relaxed by a learned potential and then loosely by DFT, which in a few left the potential's cell as it was.", "In our tests the cohesive energies of 22 transition metals missed by 0.4 eV per atom on average, and a compound carries its elements' errors in proportion.", "The states at the Fermi level are averaged over about 0.1 eV.", "A label such as Cu1 counts that element's sites, in the structure's order.", "The formation energy is relative to double hcp La, fcc Cu and diamond Ge."], "structure": {"origin_choice": 2, "cell": {"a": 4.265, "c": 9.954}, "sites": [["La", "2c", 0.25, 0.25, 0.2469], ["Cu", "2a", 0.75, 0.25, 0], ["Cu", "2c", 0.25, 0.25, 0.6267], ["Ge", "2b", 0.75, 0.25, 0.5], ["Ge", "2c", 0.25, 0.25, 0.8721]], "relaxed_in": "r²SCAN", "before_relaxation": {"source": "a calculated one from the Alexandria database", "space_group": "P4/nmm", "origin_choice": 2, "cell": {"a": 4.269, "c": 10.111}, "sites": [["La", "2c", 0.25, 0.25, 0.2471], ["Cu", "2a", 0.75, 0.25, 0], ["Cu", "2c", 0.25, 0.25, 0.6284], ["Ge", "2b", 0.75, 0.25, 0.5], ["Ge", "2c", 0.25, 0.25, 0.8707]]}}, "values": {"formation_energy_eV_per_atom": -0.566, "energy_above_hull_meV_per_atom": 35, "cohesive_energy_eV_per_atom": 4.46, "band_gap_eV": 0.0, "states_at_fermi_level_per_eV_per_atom": 0.36, "unenhanced_sommerfeld_coefficient_mJ_per_K2_per_mol_of_atoms": 0.85, "density_g_per_cm3": 7.54, "volume_Å3_per_atom": 18.11, "magnetic_order": "none", "dimensions_of_bonding": 3, "is_polar": false, "nearest_neighbours_Å": {"Cu–Ge": 2.44, "La–Ge": 3.24}, "neighbours": {"La": "8 Ge (4 at 3.24 and 4 at 3.30 Å) and 8 Cu (4 at 3.25 and 4 at 3.27 Å) [1 more Ge at 3.73 Å]", "Cu1": "4 Ge at 2.48 Å, 4 Cu at 3.02 Å and 4 La at 3.25 Å", "Cu2": "5 Ge (1 at 2.44 and 4 at 2.48 Å) and 4 La at 3.27 Å", "Ge1": "4 Cu at 2.48 Å, 4 Ge at 3.02 Å and 4 La at 3.30 Å", "Ge2": "5 Cu (1 at 2.44 and 4 at 2.48 Å) and 4 La at 3.24 Å [1 more La at 3.73 Å]"}, "lowest_mixture_of_other_formulas": [{"formula": "LaCuGe2", "space_group": "Cmcm", "share_of_atoms": 0.8, "formation_energy_eV_per_atom": -0.678, "structure_is_from": "the Materials Project"}, {"formula": "Cu", "share_of_atoms": 0.2}], "energy_above_that_mixture_meV_per_atom": -23}, "notes_on_the_results": {"notes": ["The crystal lies 35 meV per atom above another structure of this formula, one from the Materials Project in space group I4/mmm. That structure has a formation energy of −0.601 eV per atom and 18.1 Å³ per atom, and is listed with 5 atoms in its primitive cell. On its own mesh of k-points, that structure's gap is zero in r²SCAN. The Materials Project or the COD lists a sample in that space group.", "The relaxed crystal is itself among the listed phases, one built by analogy with a form of LaCu₂Sn₂.", "No lower state came from starting with parallel spins."]}, "run_times": {"relaxation_and_ground_state": ["The learned potential PET-MAD, first guess at the structure, which DFT may not use (10 atoms): 12 s on 4 vCPUs (Intel Xeon).", "r²SCAN single point, 5 runs (10 atoms): from 8 s (192 k-points, light settings) to 17 s (486 k-points) on 4 vCPUs (AMD EPYC), summing to 62 s.", "r²SCAN relaxation (10 atoms, 200 k-points, 5 steps): 24 s on 4 vCPUs (AMD EPYC).", "r²SCAN relaxation (10 atoms, 486 k-points, 4 steps): 15 s on 16 vCPUs (Intel Xeon).", "r²SCAN single point with band energies (10 atoms, 256 k-points, bands at 126 k-points): 10 s on 16 vCPUs (AMD EPYC).", "Together these used 13 vCPU-minutes."]}}